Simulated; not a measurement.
{"formula": "MnRh4Zn3", "space_group": "Pmmm", "property": "magnetocrystalline anisotropy and orbital moments", "method": {"name": "r²SCAN with spin–orbit coupling, in the projected form, by second variation, summed by tetrahedra", "program": "dft", "known_error": "On 20 ferromagnetic metals in our tests, given their measured structures and orders, it had the measured easy direction for 16 and the anisotropy constant within a factor of two for 10, but another order can reverse its sign. r²SCAN has no unique form for spins that can tilt. On 60 random magnets with small cells, in the DFT code but with smearing, older PAW data and coarser k-meshes, the spin–orbit part in its multicollinear form, which we trust less, differed from the projected form's by a median of 21%, and had the other sign for 6. In the projected form, second variation came within 10% of self-consistent runs for 56 of the 58 of those that had both."}, "notes": ["The anisotropy field is 2K/M, the magnetic hardness is √(K/μ₀M²), and the bound on the energy product is for a coercivity as large as that field.", "The anisotropy is for 0 K, and includes the dipolar energy. We haven't tested the orbital moments against measurements.", "An element's sites are numbered as they come in the structure.", "The remaining notes are on the crystal's structure and ground state.", "r²SCAN can give a metal moments that are too large, or that the real one lacks, and can choose the wrong order."], "structure": {"cell": {"a": 3.019, "b": 4.215, "c": 8.422}, "sites": [["Mn", "1a", 0, 0, 0], ["Rh", "1f", 0.5, 0.5, 0], ["Rh", "1h", 0.5, 0.5, 0.5], ["Rh", "2s", 0.5, 0, 0.2482], ["Zn", "1c", 0, 0, 0.5], ["Zn", "2r", 0, 0.5, 0.2504]], "relaxed_in": "r²SCAN", "starting_structure": "a calculated one from the Alexandria database"}, "values": {"anisotropy_constant_MJ_per_m3": 0.21, "anisotropy_energy_meV_per_magnetic_atom": 0.14, "easy_axis": "b", "hard_axis": "a", "direction_is_clear_of_the_k_point_error": true, "anisotropy_field_T": 1.2, "magnetic_hardness_parameter": 1.2, "bound_on_the_energy_product_kJ_per_m3": 36, "spin_magnetisation_T": 0.43, "orbital_moments_μB": {"spins along b": {"Mn": 0.03, "Rh1": 0.003, "Rh3": -0.016}, "spins along c": {"Mn": 0.022, "Rh1": -0.009, "Rh3": -0.005}}}, "ground_state": {"method": "r²SCAN", "program": "dft", "energy_above_hull_meV_per_atom": 7, "magnetic_order": "ferromagnetic"}, "notes_on_the_results": {"notes": ["Spin–orbit coupling is added to the collinear state by second variation. In r²SCAN the spin moments within atomic spheres are Mn 3.66, Rh1 0.20, Rh2 −0.05, Rh3 0.04 μB.", "The easiest direction is b. Spins along c cost 0.138 meV per magnetic atom more, and along a, the hardest, 0.525. The barrier between the first two is K = 0.206 MJ/m³, to within about 0.055 from the k-points and how they are summed.", "In meV per magnetic atom, the energy along c less that along b is made of +0.115 from spin–orbit coupling in second variation with smearing, −0.044 from removing the smearing and +0.067 from the dipolar fields between the atoms (without a sample's shape). Half the change in each element's spin–orbit energy is Mn +0.000, Rh +0.118, Zn +0.016. That splits what two elements cause together equally between them, and would add up to the first part if second order were exact.", "Orbital moments are means over a site's atoms, projected on orthogonalised (Löwdin) atomic orbitals, in second variation, and positive where parallel to the atom's spin.", "The dipolar part is summed over the spin density of the run without spin–orbit coupling. It leaves out each atom's field on itself, taking an atom to be all the points that lie nearest to it. With touching spheres as the atoms, it would be +0.068 meV per magnetic atom, in place of +0.067.", "In its projected form, r²SCAN sees the spin density only along the direction that is being tested, so a tilt of the spins away from that direction has no exchange field.", "The finest k-mesh has 13,230 points. The directions' energies are summed on it by tetrahedra, which have no smearing but converge more slowly with the k-mesh. The density, the spin and orbital moments and the elements' shares have a Gaussian smearing of 0.1 eV. The PAW data and the cutoff, of 528 eV, are the defaults of the DFT code."]}, "run_times": {"this_property": ["r²SCAN single point (8 atoms, 490 k-points, spin-polarised): 76 s on 4 vCPUs (Intel Xeon).", "NumPy and SciPy, dipolar sum over the spin density: 7 s on 4 vCPUs (Intel Xeon).", "r²SCAN single point with force-theorem magnetic anisotropy, continued from the converged state, 2 runs (8 atoms, 490 k-points, spin-polarised): 13 min (3,920-point k-mesh for the non-self-consistent bands) and 29 min (13,230-point k-mesh for the non-self-consistent bands) on 4 vCPUs (Intel Xeon).", "Together these used 2.9 vCPU-hours."]}}